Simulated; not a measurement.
{"formula": "Mg5O4(OH)2", "space_group": "P-3m1", "property": "spin–orbit splittings at the band edges", "method": {"name": "r²SCAN with spin–orbit coupling", "program": "dft", "known_error": "In our tests on 11 semiconductors with no atom heavier than tellurium, r²SCAN's split-off energies were typically 5% under the measured ones (in Carrier and Wei, arXiv:cond-mat/0403409), while its gaps are usually too narrow, and its spin splittings have had only one test against measurement (Sakano et al., arXiv:1205.3005)."}, "notes": ["The bands, and so the gap, were made self-consistent with spin–orbit coupling, with no atom moved.", "The crystal has an inversion, which with time reversal keeps every level twofold, so no band's spins are split.", "The remaining notes are on the crystal's structure and ground state.", "The gap in r²SCAN+rVV10 is typically 20 to 30% too narrow, by our tests."], "values": {"r²SCAN_gap_without_the_coupling_eV": 5.0, "r²SCAN_gap_with_the_coupling_eV": 4.99, "valence_top_at": "Γ", "conduction_bottom_at": "Γ", "valence_spin_splitting_meV": 0, "valence_spin_splitting_coefficient_α_eV_Å": 0, "conduction_spin_splitting_meV": 0, "conduction_spin_splitting_coefficient_α_eV_Å": 0}, "structure": {"cell": {"a": 3.002, "c": 14.545}, "sites": [["Mg", "1a", 0, 0, 0], ["Mg", "2d", "1/3", "2/3", 0.1659], ["Mg", "2d", "1/3", "2/3", 0.6676], ["O", "2c", 0, 0, 0.2489], ["O", "2d", "1/3", "2/3", 0.4054], ["O", "2d", "1/3", "2/3", 0.9171], ["H", "2d", "1/3", "2/3", 0.4713]], "relaxed_in": "r²SCAN+rVV10", "starting_structure": "a calculated one from the Materials Project"}, "ground_state": {"method": "r²SCAN+rVV10", "program": "dft", "energy_above_hull_meV_per_atom": 17, "magnetic_order": "none"}, "notes_on_the_results": {"notes": ["Without the coupling, neither edge is a threefold level that lies clear of the other bands, so no split-off energy is given."]}, "run_times": {"this_property": ["r²SCAN single point, 2 runs (13 atoms): 5 s (128 k-points) and 8 s (432 k-points) on 4 vCPUs.", "r²SCAN single point with band energies, 2 runs (13 atoms, 128 k-points): 10 s (bands at 79 k-points) and 12 s (bands at 3 k-points) on 4 vCPUs.", "r²SCAN+SOC single point with band energies (13 atoms, 128 k-points, with a search for the band edges over many further k-points): 5 s on 16 vCPUs (AMD EPYC).", "Together these used 3.7 vCPU-minutes."]}}